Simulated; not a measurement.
{"formula": "Pd3Bi2Sb2", "space_group": "C2/m", "property": "relaxed structure and formation energy", "method": {"name": "r²SCAN", "program": "dft", "known_error": "On compounds other than oxides and halides in our tests, it missed measured formation enthalpies by 0.06 eV per atom and volumes by 1.6% on average. Its competing phases and elements may have used any of our builds. Put on one zero, their energies agreed within 0.13 meV per atom in nine of ten, but about one magnetic run in fifty ended in another state."}, "notes": ["The values with spin–orbit coupling rest on a further run, with no atom moved. All the others leave it out. In our tests on four compounds of Pb, formation energies lay 0.12 eV per atom below measured enthalpies on average without the coupling, and 0.03 below with it.", "The hull is built from a list of measured and predicted phases of these elements, in the same method. Most of those were relaxed by a learned potential and then loosely by DFT, which in a few left the potential's cell as it was.", "In our tests the cohesive energies of 22 transition metals missed by 0.4 eV per atom on average, and a compound carries its elements' errors in proportion.", "Without spin–orbit coupling, which lowers free atoms of Tl, Pb, Bi and Po, the cohesive energy is too high.", "The states at the Fermi level are averaged over about 0.1 eV.", "A label such as Pd1 counts that element's sites, in the structure's order.", "The formation energy is relative to fcc Pd (ferromagnetic in r²SCAN, unlike the real metal; the moments lower that metal by about 10 meV per Pd atom), rhombohedral Bi and rhombohedral Sb.", "Our list of phases has no other structure of this formula, so none was compared."], "values": {"formation_energy_eV_per_atom": -0.248, "energy_above_hull_meV_per_atom": 89, "cohesive_energy_eV_per_atom": 3.38, "band_gap_eV": 0.0, "states_at_fermi_level_per_eV_per_atom": 0.4, "unenhanced_sommerfeld_coefficient_mJ_per_K2_per_mol_of_atoms": 0.93, "density_g_per_cm3": 9.97, "volume_Å3_per_atom": 23.33, "magnetic_order": "none", "formation_energy_with_spin_orbit_eV_per_atom": -0.213, "band_gap_with_spin_orbit_eV": 0.0, "states_at_fermi_level_with_spin_orbit_per_eV_per_atom": 0.41, "dimensions_of_bonding": 3, "is_polar": false, "nearest_neighbours_Å": {"Pd–Sb": 2.66, "Pd–Bi": 2.86}, "neighbours": {"Pd1": "2 Sb at 2.66 Å and 4 Bi at 2.86 Å", "Pd2": "3 Sb (2 at 2.68 and 1 at 2.81 Å), 2 Pd at 2.86 Å and 3 Bi (1 at 2.87 and 2 at 3.01 Å)", "Bi": "5 Pd (2 at 2.86, 1 at 2.87 and 2 at 3.01 Å) [square pyramid]", "Sb": "4 Pd (1 at 2.66, 2 at 2.68 and 1 at 2.81 Å) and 1 Sb at 2.98 Å"}, "shortest_distances_of_other_pairs_Å": {"Bi–Sb": 3.52, "Bi–Bi": 3.58}, "lowest_mixture_of_other_formulas": [{"formula": "PdSb", "space_group": "P6_3/mmc", "share_of_atoms": 0.571, "formation_energy_eV_per_atom": -0.429, "structure_is_from": "the Materials Project"}, {"formula": "PdBi2", "space_group": "Fm-3m", "share_of_atoms": 0.429, "formation_energy_eV_per_atom": -0.214, "structure_is_from": "Alexandria"}], "energy_above_that_mixture_meV_per_atom": 89}, "structure": {"cell": {"a": 12.984, "b": 4.161, "c": 6.05, "beta": 92.12}, "sites": [["Pd", "2a", 0, 0, 0], ["Pd", "4i", 0.2688, 0, 0.345], ["Bi", "4i", 0.3528, 0, 0.9122], ["Sb", "4i", 0.1008, 0, 0.625]], "relaxed_in": "r²SCAN", "before_relaxation": {"source": "a calculated one from the Alexandria database", "space_group": "C2/m", "cell": {"a": 13.115, "b": 4.28, "c": 5.952, "beta": 93.78}, "sites": [["Pd", "2a", 0, 0, 0], ["Pd", "4i", 0.2725, 0, 0.3512], ["Bi", "4i", 0.3539, 0, 0.9095], ["Sb", "4i", 0.103, 0, 0.6249]]}}, "notes_on_the_results": {"notes": ["DFT reaches this structure both by itself and after a learned potential has taken the relaxation's first steps. No distortion of lower symmetry was looked for, except any that an order of spins or orbitals brings, so the crystal may be unstable against one.", "The PdBi₂ in the mixture lies 18 meV per atom below a measured form, which is in space group C2/m (COD 9012855).", "No lower state came from starting with parallel spins."]}, "run_times": {"relaxation_and_ground_state": ["The learned potential PET-MAD, first guess at the structure, which DFT may not use (7 atoms): 8 s on 4 vCPUs (AMD EPYC).", "r²SCAN single point, 5 runs (7 atoms): from 14 s (192 k-points, light settings) to 23 s (192 k-points, spin-polarised, light settings) on 4 vCPUs (Intel Xeon), summing to 96 s.", "r²SCAN single point (7 atoms, 540 k-points): 8 s on 16 vCPUs (Intel Xeon).", "r²SCAN relaxation (7 atoms, 216 k-points, 8 steps): 16 s on 16 vCPUs (Intel Xeon).", "r²SCAN relaxation (7 atoms, 120 k-points, 5 steps): 23 s on 4 vCPUs (Intel Xeon).", "r²SCAN single point with band energies (7 atoms, 288 k-points, bands at 353 k-points): 11 s on 16 vCPUs (Intel Xeon).", "r²SCAN single point with density of states (7 atoms, 128 k-points, 1,024-point k-mesh for the density of states): 15 s on 16 vCPUs (Intel Xeon).", "r²SCAN+SOC single point with density of states (7 atoms, 128 k-points, 1,024-point k-mesh for the density of states): 44 s on 16 vCPUs (Intel Xeon).", "Together these used 34 vCPU-minutes."]}}